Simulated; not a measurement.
{"formula": "Y2TeS2", "space_group": "Immm", "property": "dielectric response", "method": {"name": "r²SCAN perturbation theory for the field, and r²SCAN+rVV10 finite displacements for the vibrations, at 0 K", "program": "dft", "known_error": "In our tests against measurements, in r²SCAN, electronic permittivities of main-group and closed-shell compounds were typically 4% too high (65 crystals), and static ones under 20 were 4% off (85, mostly measured at room temperature)."}, "notes": ["The indices and the reflectance, at normal incidence, hold well below the gap and above the vibrations, and the polarisability is by Clausius and Mossotti's relation. A single permittivity is a mean over directions, and the single index and the reflectance follow from the mean electronic permittivity. The principal indices are listed lowest first, and the birefringence is their spread.", "Tensors have x along a and y in the plane of a and b, and a Born tensor is that of the atom at its site's listed position, with a row for each direction of the field.", "The listed frequencies are harmonic, at Γ and transverse, with each degenerate set given once. Stability away from Γ wasn't calculated.", "The values leave out spin–orbit coupling.", "The remaining notes are on the crystal's structure and ground state.", "The gap in r²SCAN+rVV10 is typically 20 to 30% too narrow, by our tests.", "With spin–orbit coupling a gap in r²SCAN+rVV10 is usually too narrow, so it needn't be nearer the real one than the gap without."], "values": {"static_permittivity": 13.2, "electronic_permittivity": 6.15, "ionic_permittivity": 7.09, "refractive_index": 2.48, "principal_refractive_indices": [2.33, 2.47, 2.633], "birefringence": 0.302, "reflectance_below_the_gap": 0.181, "electronic_polarisability_Å3_per_formula_unit": 22.5, "static_permittivity_tensor": [[15.7, 0, 0], [0, 12.6, 0], [0, 0, 11.3]], "electronic_permittivity_tensor": [[6.93, 0, 0], [0, 5.43, 0], [0, 0, 6.1]], "born_charges_e": [{"site": "Y", "mean": 3.9, "tensor": [[4.3, 0, 0], [0, 3.81, 0], [0, 0, 3.61]]}, {"site": "Te", "mean": -2.46, "tensor": [[-3.55, 0, 0], [0, -0.62, 0], [0, 0, -3.21]]}, {"site": "S", "mean": -2.67, "tensor": [[-2.53, 0, 0], [0, -3.5, 0], [0, 0, -2.0]]}], "infrared_active_frequencies_cm-1": [38, 129, 161, 211, 233, 262], "permittivity_that_each_adds": [0.67, 1.08, 0.93, 1.85, 0.81, 1.73], "other_optical_frequencies_cm-1": [113, 116, 160, 229, 239, 314], "highest_polar_longitudinal_frequency_cm-1": 367}, "structure": {"cell": {"a": 4.179, "b": 5.343, "c": 13.375}, "sites": [["Y", "4i", 0, 0, 0.1668], ["Te", "2b", 0, 0.5, 0.5], ["S", "4j", 0.5, 0, 0.2981]], "relaxed_in": "r²SCAN+rVV10", "starting_structure": "a calculated one from the Materials Project"}, "ground_state": {"method": "r²SCAN+rVV10", "program": "dft", "energy_above_hull_meV_per_atom": 15, "magnetic_order": "none"}, "notes_on_the_results": {"notes": ["Of the 7.09 that the ions add to the mean permittivity, 1.85 comes from the vibration at 211 cm⁻¹ (kinetic energy 74% S and 26% Y), 1.73 from that at 262 cm⁻¹ (75% S and 25% Y) and 1.08 from that at 129 cm⁻¹ (65% Te and 26% Y). The lowest vibration that adds 0.1 or more is at 38 cm⁻¹ (65% Te and 27% Y), and adds 0.67. The polar vibrations' mean frequency, weighted by what each adds and taken over inverse squares, is 105 cm⁻¹.", "The lowest optical vibration's kinetic energy is 65% Te and 27% Y, and the highest one's 93% S.", "The structure's symmetry forbids piezoelectricity."]}, "run_times": {"this_property": ["r²SCAN+rVV10 finite-difference Γ-point phonons with their ground state (5 atoms, 120 k-points): 19 s on 16 vCPUs (AMD EPYC).", "r²SCAN DFPT permittivity and Born charges with their ground state (5 atoms, 120 k-points, further k-points of its own for the field's response): 33 s on 4 vCPUs (AMD EPYC).", "Together these used 7.3 vCPU-minutes."]}}